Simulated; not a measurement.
{"material": "amorphous SiO₂/largely crystalline HfO₂ with an oxide layer of 50% Ti and 50% U", "family": "dipole layers between amorphous silica and largely crystalline hafnia", "design": {"dopant": "U", "codopant": "Ti", "share": 50}, "added_cations_1e14_per_cm2": {"Ti": 3.63, "U": 3.63}, "method": "Learned potentials made this structure. NEP89 quenched the two films, and PET-MAD relaxed them, and then, with every mass set to 25 u, melted the middle of the stack at 5000 K, held it at 3200 K for 4.5 ps, cooled it to 1400 K in 9 ps and then to 100 K, and relaxed it. r²SCAN at 500 eV (PAW, Γ point, dipole correction) then relaxed it for up to 12 steps, towards 0.12 eV/Å. Atoms tagged 0 stayed where the potentials put them, and those tagged 2 moved as one body. The undoped stacks' and crystalline oxides' values were calculated beforehand in the DFT code, with the same PAW files. A threshold shift is the vacuum step of a blank, which is the same stack with a layer of HfO₂, less this stack's.", "check_against_measurements": "This method missed its check: for six elements, differences between mean shifts were 0.32 V off, where 0.25 was allowed and predicting no change gives 0.44. That supports a large change's direction, and not its size. The other quantities are unchecked. Measured with Ti alone, in other stacks: about +0.25 V for 1 nm of its oxide (Maeng et al., Applied Physics Letters 96, 082905, 2010). No measured shift was compared for U.", "limits": "There is no silicon channel, gate metal or fixed charge, and the layer was put at the interface by hand. The potentials have no explicit long-range electrostatics. PET-MAD's energies favour large dipoles more than r²SCAN's do, so it probably exaggerates differences between layers. The slab's free faces can set its gap. The melt's height is fixed by an assumed volume for each oxide, which the added thickness mostly repeats.", "note": "This is one small glass. Its step scatters from glass to glass by 0.6 to 1.2 V, depending on the layer, so only the mean of many is a prediction. A state's shares are as the DFT code divides it among the atoms, and another division would give other shares.", "zero_of_the_shifts": "The blank only adds HfO₂ to HfO₂, which should shift nothing, yet its vacuum step lies 0.26 ± 0.05 V from that of the stack with no layer, for an unknown cause. So the zero of these shifts is unsure by about that much, and those from the blank were mostly more negative than the measured ones. This layer's mean shift is negative from the blank and positive from the stack with no layer, so the calculation doesn't show which way it moves a threshold.", "threshold_shift_of_all_cells_V": {"mean": -0.193, "standard_error": 0.068, "cells": 116, "mean_from_the_stack_with_no_layer": 0.072}, "r2SCAN": {"vacuum_step_hafnia_less_silica_eV": -1.26, "slab_gap_eV": 1.534, "highest_filled_state_shares": {"Si": 0.0, "O": 0.95, "Hf": 0.05, "U": 0.0, "Ti": 0.0}, "lowest_empty_state_shares": {"Si": 0.0, "O": 0.1, "Hf": 0.0, "U": 0.89, "Ti": 0.0}, "threshold_shift_V": -0.832, "largest_force_left_eV_per_angstrom": 0.061, "dopants": {"Ti": {"effective_coordination_number": 4.42, "oxygen_bond_angstrom": 1.874, "share_of_its_oxygens_on_Si": 0.36, "share_of_its_oxygens_on_Hf": 0.29}, "U": {"effective_coordination_number": 4.32, "oxygen_bond_angstrom": 2.016, "share_of_its_oxygens_on_Si": 0.06, "share_of_its_oxygens_on_Hf": 0.5}}, "Si_O_Si_bridges": 44, "oxygens_on_one_Si": 8, "O_O_bonds": 0}, "structure_from_the_learned_potentials": {"cell_angstrom": [10.5, 10.5, 30.0], "elements": "Si O Si Si Si O O O O Si O O Si O O O O O Si O O Si O O Si Si O Si O Si O O O O Si O O Si O Si O O O Si Si O Si Si Si O Si O O O Si O O O O O O O O Si O O O O O Si O O O Hf Hf Hf Hf Hf Hf O Hf O Hf O O O O O Hf Hf O O O O Hf O O O Hf O O O O O Hf O O O O Hf Hf Hf Hf O O O O O O O O Hf O Hf O O O Hf O O O O Hf O O O O Hf O Hf O O Hf O O U O O O Ti O O O O O O O O O U U O O O O U O Ti O Ti O Ti", "tags": "1111011000111011111000110010011000100100011110010011110001100100001101111212212111112121222112222111121212112122121122111121122111221122222212221111111111111111111111111111", "positions_angstrom": [[9.029, 8.486, 11.971], [8.658, 1.788, 17.16], [6.254, 7.444, 11.765], [2.474, 7.59, 9.676], [8.864, 7.868, 6.516], [2.646, 6.17, 16.239], [10.419, 6.031, 9.908], [5.533, 2.681, 6.854], [7.373, 4.471, 6.214], [2.384, 2.802, 9.069], [1.948, 6.812, 11.014], [9.273, 3.745, 10.337], [5.856, 4.48, 11.706], [10.433, 10.126, 8.744], [4.98, 10.374, 10.836], [8.549, 1.412, 9.823], [8.883, 8.447, 10.348], [3.36, 1.755, 9.852], [7.831, 7.538, 9.526], [9.747, 3.645, 5.565], [7.304, 3.575, 8.658], [9.928, 2.061, 5.945], [6.357, 5.918, 12.285], [10.085, 7.26, 12.291], [4.35, 5.27, 8.973], [6.373, 3.944, 7.364], [2.951, 8.983, 10.363], [0.784, 9.171, 7.732], [3.167, 4.187, 8.854], [3.132, 6.77, 14.806], [10.233, 2.203, 12.294], [6.188, 0.344, 5.835], [8.029, 0.079, 7.68], [1.421, 7.861, 8.418], [0.109, 3.356, 11.261], [2.064, 2.247, 7.606], [4.922, 0.519, 8.187], [3.716, 4.077, 13.92], [10.311, 8.581, 6.595], [8.949, 4.845, 6.346], [3.718, 6.763, 9.053], [0.537, 4.734, 12.037], [8.131, 1.57, 14.263], [9.215, 5.093, 9.432], [4.786, 1.009, 9.715], [1.906, 10.106, 7.049], [2.13, 1.106, 6.472], [7.455, 2.66, 10.033], [5.07, 1.144, 6.687], [5.334, 5.141, 7.705], [4.001, 9.339, 11.562], [4.813, 8.046, 12.128], [6.008, 1.957, 9.982], [7.906, 5.938, 9.792], [7.746, 10.481, 6.074], [3.649, 1.097, 5.889], [9.071, 6.394, 5.841], [5.095, 4.874, 10.341], [4.844, 3.791, 12.779], [9.815, 1.931, 7.574], [0.899, 1.515, 5.474], [3.075, 5.57, 13.699], [9.45, 4.824, 7.903], [9.256, 0.728, 8.513], [8.181, 7.773, 8.001], [7.981, 8.925, 5.635], [2.143, 8.025, 14.428], [7.124, 3.511, 11.425], [8.751, 1.072, 5.357], [0.498, 6.237, 11.409], [6.366, 7.784, 10.159], [1.148, 2.969, 10.084], [3.286, 5.998, 18.899], [7.026, 9.146, 24.214], [3.489, 4.59, 17.103], [8.776, 6.562, 23.115], [5.274, 1.31, 23.112], [3.534, 4.819, 20.58], [5.274, 6.56, 23.116], [8.777, 3.798, 20.724], [7.009, 4.779, 20.55], [1.526, 1.238, 20.892], [1.754, 2.337, 19.197], [3.322, 0.907, 18.598], [1.773, 10.441, 24.583], [8.752, 6.658, 17.146], [0.029, 5.153, 22.635], [5.29, 5.439, 17.504], [0.026, 9.149, 24.214], [1.774, 6.56, 23.119], [0.022, 10.403, 22.63], [7.314, 4.092, 15.796], [1.409, 9.023, 17.738], [3.523, 10.398, 22.628], [0.025, 3.896, 24.216], [7.026, 2.423, 22.824], [1.773, 2.747, 24.64], [5.204, 6.256, 20.825], [5.227, 7.148, 18.903], [1.44, 8.877, 20.502], [5.772, 0.18, 14.468], [8.776, 7.998, 24.642], [8.941, 9.046, 20.579], [5.274, 10.439, 24.585], [7.127, 10.181, 20.553], [0.026, 7.679, 22.824], [1.829, 6.269, 20.983], [4.389, 4.024, 15.401], [8.773, 10.439, 24.589], [1.833, 7.527, 19.202], [8.776, 1.311, 23.114], [3.525, 9.146, 24.213], [0.119, 10.268, 20.583], [1.775, 8.0, 24.643], [5.437, 0.94, 20.93], [4.679, 7.293, 14.856], [7.027, 10.396, 22.629], [3.524, 7.672, 22.827], [6.604, 8.462, 19.695], [8.75, 6.302, 20.978], [10.493, 3.458, 18.968], [8.731, 2.321, 19.207], [0.024, 2.431, 22.821], [5.343, 2.092, 19.305], [0.029, 6.533, 19.109], [7.026, 7.673, 22.825], [8.772, 5.189, 24.586], [8.628, 7.493, 19.265], [5.62, 1.93, 17.014], [9.497, 9.928, 12.471], [5.275, 2.747, 24.638], [3.521, 5.146, 22.633], [0.027, 4.957, 20.488], [1.787, 3.792, 20.644], [7.022, 5.147, 22.63], [3.524, 2.424, 22.825], [5.273, 5.188, 24.588], [3.524, 3.895, 24.216], [8.776, 2.747, 24.642], [1.772, 1.312, 23.111], [7.064, 0.873, 19.002], [5.275, 7.998, 24.639], [7.025, 3.895, 24.214], [1.775, 5.19, 24.595], [0.072, 0.884, 18.75], [7.142, 5.878, 16.528], [1.953, 0.435, 16.126], [7.333, 7.466, 15.007], [3.623, 3.412, 18.908], [3.019, 9.912, 17.588], [3.47, 9.966, 12.95], [3.755, 8.537, 18.687], [1.996, 3.104, 16.909], [7.493, 8.224, 12.496], [5.267, 3.653, 20.768], [9.843, 9.8, 15.103], [6.986, 3.372, 18.981], [2.54, 2.958, 13.971], [7.157, 6.061, 18.974], [6.015, 8.912, 15.29], [6.948, 1.751, 15.692], [9.229, 9.124, 18.017], [1.302, 0.447, 13.718], [6.15, 7.776, 17.147], [3.947, 9.576, 15.965], [9.945, 10.492, 16.837], [10.414, 1.873, 15.283], [10.057, 0.835, 13.513], [7.392, 10.181, 16.229], [1.655, 2.136, 15.378], [8.813, 1.092, 20.912], [2.554, 9.775, 14.482]]}, "structure_after_r2SCAN": {"cell_angstrom": [10.5, 10.5, 30.0], "elements": "Si O Si Si Si O O O O Si O O Si O O O O O Si O O Si O O Si Si O Si O Si O O O O Si O O Si O Si O O O Si Si O Si Si Si O Si O O O Si O O O O O O O O Si O O O O O Si O O O Hf Hf Hf Hf Hf Hf O Hf O Hf O O O O O Hf Hf O O O O Hf O O O Hf O O O O O Hf O O O O Hf Hf Hf Hf O O O O O O O O Hf O Hf O O O Hf O O O O Hf O O O O Hf O Hf O O Hf O O U O O O Ti O O O O O O O O O U U O O O O U O Ti O Ti O Ti", "tags": "1111011000111011111000110010011000100100011110010011110001100100001101111212212111112121222112222111121212112122121122111121122111221122222212221111111111111111111111111111", "positions_angstrom": [[9.057, 8.468, 11.99], [8.748, 1.649, 17.091], [6.279, 7.46, 11.753], [2.471, 7.585, 9.67], [8.864, 7.868, 6.516], [2.696, 6.152, 16.227], [10.424, 6.018, 9.912], [5.533, 2.681, 6.854], [7.373, 4.471, 6.214], [2.384, 2.802, 9.069], [1.95, 6.805, 11.011], [9.275, 3.742, 10.34], [5.879, 4.501, 11.684], [10.433, 10.126, 8.744], [4.985, 10.37, 10.822], [8.543, 1.409, 9.823], [8.906, 8.435, 10.371], [3.352, 1.752, 9.858], [7.856, 7.54, 9.527], [9.747, 3.645, 5.565], [7.304, 3.575, 8.658], [9.928, 2.061, 5.945], [6.394, 5.935, 12.259], [10.086, 7.226, 12.309], [4.35, 5.27, 8.973], [6.373, 3.944, 7.364], [2.944, 8.977, 10.365], [0.784, 9.171, 7.732], [3.167, 4.187, 8.854], [3.123, 6.762, 14.78], [10.268, 2.189, 12.268], [6.188, 0.344, 5.835], [8.029, 0.079, 7.68], [1.421, 7.861, 8.418], [0.117, 3.359, 11.244], [2.064, 2.247, 7.606], [4.922, 0.519, 8.187], [3.718, 4.094, 13.872], [10.311, 8.581, 6.595], [8.949, 4.845, 6.346], [3.718, 6.763, 9.053], [0.548, 4.719, 12.038], [8.224, 1.404, 14.188], [9.216, 5.087, 9.431], [4.781, 1.015, 9.711], [1.906, 10.106, 7.049], [2.13, 1.106, 6.472], [7.448, 2.655, 10.026], [5.07, 1.144, 6.687], [5.334, 5.141, 7.705], [4.013, 9.33, 11.541], [4.832, 8.043, 12.107], [5.991, 1.974, 9.987], [7.913, 5.941, 9.794], [7.746, 10.481, 6.074], [3.649, 1.097, 5.889], [9.071, 6.394, 5.841], [5.117, 4.892, 10.326], [4.845, 3.823, 12.738], [9.815, 1.931, 7.574], [0.899, 1.515, 5.474], [3.049, 5.576, 13.666], [9.45, 4.824, 7.903], [9.256, 0.728, 8.513], [8.181, 7.773, 8.001], [7.981, 8.925, 5.635], [2.129, 8.019, 14.426], [7.134, 3.515, 11.419], [8.751, 1.072, 5.357], [0.506, 6.222, 11.409], [6.399, 7.817, 10.159], [1.141, 2.971, 10.067], [3.416, 5.927, 18.836], [7.146, 9.066, 24.159], [3.519, 4.54, 17.055], [8.896, 6.482, 23.06], [5.394, 1.231, 23.057], [3.658, 4.744, 20.529], [5.394, 6.48, 23.061], [8.887, 3.711, 20.67], [7.125, 4.705, 20.5], [1.632, 1.156, 20.802], [1.876, 2.273, 19.142], [3.456, 0.851, 18.545], [1.893, 10.361, 24.528], [8.922, 6.328, 17.024], [0.149, 5.074, 22.58], [5.398, 5.311, 17.428], [0.146, 9.069, 24.16], [1.894, 6.481, 23.064], [0.142, 10.323, 22.575], [7.378, 3.868, 15.706], [1.499, 8.953, 17.706], [3.643, 10.318, 22.573], [0.146, 3.817, 24.161], [7.146, 2.344, 22.769], [1.893, 2.667, 24.585], [5.332, 6.173, 20.754], [5.338, 7.117, 18.862], [1.543, 8.784, 20.455], [5.862, -0.0, 14.449], [8.896, 7.918, 24.587], [9.054, 8.969, 20.485], [5.394, 10.359, 24.53], [7.235, 10.115, 20.508], [0.146, 7.599, 22.769], [1.952, 6.187, 20.913], [4.406, 4.041, 15.346], [8.893, 10.36, 24.534], [1.946, 7.447, 19.15], [8.896, 1.231, 23.059], [3.646, 9.067, 24.158], [0.239, 10.181, 20.553], [1.895, 7.921, 24.588], [5.552, 0.871, 20.859], [4.664, 7.306, 14.783], [7.147, 10.317, 22.574], [3.644, 7.593, 22.772], [6.692, 8.399, 19.657], [8.864, 6.216, 20.918], [10.601, 3.362, 18.917], [8.837, 2.236, 19.166], [0.145, 2.351, 22.766], [5.46, 2.022, 19.238], [0.141, 6.449, 19.052], [7.146, 7.594, 22.77], [8.892, 5.109, 24.531], [8.769, 7.417, 19.22], [5.74, 1.79, 16.95], [9.588, 9.883, 12.503], [5.395, 2.667, 24.584], [3.641, 5.066, 22.578], [0.143, 4.866, 20.442], [1.907, 3.715, 20.582], [7.143, 5.068, 22.576], [3.644, 2.344, 22.77], [5.393, 5.108, 24.534], [3.644, 3.815, 24.161], [8.897, 2.668, 24.587], [1.892, 1.233, 23.056], [7.189, 0.799, 18.953], [5.395, 7.918, 24.584], [7.145, 3.815, 24.159], [1.895, 5.11, 24.54], [0.127, 0.758, 18.684], [7.245, 5.662, 16.579], [1.962, 0.388, 16.151], [7.326, 7.127, 14.954], [3.738, 3.348, 18.85], [3.119, 9.855, 17.547], [3.487, 9.941, 12.938], [3.849, 8.471, 18.635], [2.083, 3.044, 16.863], [7.504, 8.249, 12.534], [5.395, 3.574, 20.7], [10.058, 9.69, 15.095], [7.116, 3.324, 18.894], [2.554, 2.968, 13.917], [7.276, 6.01, 18.906], [6.177, 8.735, 15.196], [7.08, 1.619, 15.644], [9.335, 8.925, 17.889], [1.409, 0.521, 13.74], [6.271, 7.692, 17.096], [4.001, 9.546, 15.923], [10.093, 10.372, 16.806], [10.455, 1.874, 15.235], [10.143, 0.836, 13.487], [7.574, 10.007, 16.113], [1.702, 2.084, 15.308], [8.927, 1.01, 20.863], [2.62, 9.747, 14.494]]}, "run_times": ["melt and quench of 2 cells with the learned potential PET-MAD, 64 runs (172 atoms): 2,239 to 7,518 s each on 4 vCPUs (AMD EPYC, Intel Xeon).", "r²SCAN relaxation, 127 runs (172 atoms): 419 to 7,161 s each on 16 vCPUs (AMD EPYC, Intel Xeon).", "HSE06 single point, 3 runs (172 atoms): 728 to 854 s each on 16 vCPUs (AMD EPYC)."]}